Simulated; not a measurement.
{"formula": "Sr2Hf3O8", "space_group": "C2/m", "property": "refractive index and optical absorption", "method": {"name": "r²SCAN by independent particles, moved to HSE06's gap, without excitons, local fields, phonons or spin–orbit coupling", "program": "dft", "known_error": "In our tests on 54 crystals with direct gaps over 1.2 eV, it missed the refractive index measured below the gap by 3% on average, while Abbe numbers were about a quarter too high, and absorption near the edge was often only half the measured."}, "notes": ["Coordinates of k are in the reciprocal axes of the conventional cell.", "The remaining notes are on the crystal's structure and ground state.", "The gap in r²SCAN is typically 20 to 30% too narrow, by our tests."], "structure": {"cell": {"a": 11.861, "b": 6.515, "c": 5.451, "beta": 110.73}, "sites": [["Sr", "4i", 0.2799, 0, 0.8408], ["Hf", "2a", 0, 0, 0], ["Hf", "4h", 0, 0.2629, 0.5], ["O", "4i", 0.0961, 0, 0.4073], ["O", "4i", 0.3968, 0, 0.5441], ["O", "8j", 0.1027, 0.2169, 0.8913]], "relaxed_in": "r²SCAN", "starting_structure": "a calculated one from the Alexandria database"}, "values": {"refractive_index_at_long_wavelengths": 1.86, "electronic_permittivity": 3.48, "refractive_index_at_589_nm": 1.89, "refractive_index_at_589_nm_by_polarisation": {"nearly perpendicular to the bc plane": 1.84, "at 10° from c": 1.91, "along b": 1.92}, "birefringence_at_long_wavelengths": 0.073, "birefringence_at_589_nm": 0.079, "abbe_number": 47, "onset_of_direct_absorption_at_1_per_μm_eV": 6.22, "onset_above_band_gap_eV": 0.27, "onset_of_direct_absorption_at_10_per_μm_eV": 6.38, "direct_absorption_at_589_nm_per_μm": 0, "efficiency_of_an_ideal_solar_cell_0.5_μm_thick_by_direct_absorption_percent": 0.0}, "ground_state": {"method": "r²SCAN", "program": "dft", "energy_above_hull_meV_per_atom": 69, "magnetic_order": "none"}, "notes_on_the_results": {"notes": ["Every transition is moved up by 1.08 eV, which makes the least direct gap 6.15 eV, as in HSE06. The band gap in HSE06 is 5.95 eV, and without phonons nothing is absorbed between the two.", "The transition across r²SCAN's least direct gap, at a point near k = (0.21, 0.02, −0.48), is weak: its Kane energy 2|p|²/m is 0.04 eV, as a mean over polarisations. The first transition at that point whose mean Kane energy is 1 eV or more lies 0.46 eV higher.", "The polarisations' onsets lie close together: their spread, from where one reaches 1 per μm to where all do, is 0.07 eV.", "Up to 13 eV, the mean ε₂, smoothed, has a peak of 4.5 at 8.6 eV.", "The onsets share the error of HSE06's gap. In our tests on crystals other than halides to which it gave 4 to 6 eV, HSE06 missed 14 measured band gaps by 0.4 eV on average, nearly always too narrow, and 28 edges of absorption by as much, either way."]}, "run_times": {"this_property": ["HSE06 single point with band energies (13 atoms, 30 k-points, bands at 5 k-points): 48 s on 16 vCPUs (AMD EPYC).", "r²SCAN single point with independent-particle optics, 2 runs (13 atoms, 100 k-points): 21 s (1 k-point for the optics, 51 empty bands) and 5.3 min (67 empty bands) on 4 vCPUs (AMD EPYC).", "Together these used 35 vCPU-minutes."]}}